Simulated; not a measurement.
{"formula": "MgAu8", "space_group": "I4/mmm", "property": "relaxed structure and formation energy", "method": {"name": "r²SCAN", "program": "dft", "known_error": "On alloys and other crystals with few anions or none in our tests, it missed measured formation enthalpies by 0.05 eV per atom and volumes by 1.5% on average. Its competing phases and elements may have used any of our builds. Put on one zero, their energies agreed within 0.13 meV per atom in nine of ten, but about one magnetic run in fifty ended in another state."}, "notes": ["A learned potential took the relaxation's first steps, and DFT finished it. No distortion of lower symmetry was looked for, except any that an order of spins or orbitals brings, so the crystal may be unstable against one.", "The values with spin–orbit coupling rest on a further run, with no atom moved. All the others leave it out.", "The hull is built from a list of measured and predicted phases of these elements, in the same method. Most of those were relaxed by a learned potential and then loosely by DFT, which in a few left the potential's cell as it was.", "In our tests the cohesive energies of 22 transition metals missed by 0.4 eV per atom on average, and a compound carries its elements' errors in proportion.", "The states at the Fermi level are averaged over about 0.1 eV.", "A label such as Au1 counts that element's sites, in the structure's order.", "The formation energy is relative to hcp Mg and fcc Au."], "structure": {"cell": {"a": 8.728, "c": 4.118}, "sites": [["Mg", "2a", 0, 0, 0], ["Au", "8h", 0.3366, 0.3366, 0], ["Au", "8i", 0.3305, 0, 0]], "relaxed_in": "r²SCAN", "before_relaxation": {"source": "a calculated one from the Alexandria database", "space_group": "C2/m", "cell": {"a": 9.706, "b": 8.846, "c": 4.107, "beta": 113.71}, "sites": [["Mg", "2a", 0, 0, 0], ["Au", "4g", 0, 0.3309, 0], ["Au", "4i", 0.3307, 0, 0.3297], ["Au", "8j", 0.1633, 0.1635, 0.663]]}}, "values": {"formation_energy_eV_per_atom": -0.185, "energy_above_hull_meV_per_atom": 3, "cohesive_energy_eV_per_atom": 3.42, "band_gap_eV": 0.0, "states_at_fermi_level_per_eV_per_atom": 0.32, "unenhanced_sommerfeld_coefficient_mJ_per_K2_per_mol_of_atoms": 0.75, "density_g_per_cm3": 16.94, "volume_Å3_per_atom": 17.43, "magnetic_order": "none", "formation_energy_with_spin_orbit_eV_per_atom": -0.187, "band_gap_with_spin_orbit_eV": 0.0, "states_at_fermi_level_with_spin_orbit_per_eV_per_atom": 0.33, "dimensions_of_bonding": 3, "is_polar": false, "nearest_neighbours_Å": {"Au–Au": 2.85, "Mg–Au": 2.88}, "neighbours": {"Mg": "12 Au at 2.88 Å [cuboctahedron]", "Au1": "10 Au at 2.85 to 2.97 Å and 2 Mg at 2.88 Å [cuboctahedron]", "Au2": "1 Mg at 2.88 Å and 11 Au (4 at 2.90, 6 at 2.94 and 1 at 2.96 Å) [cuboctahedron]"}, "lowest_mixture_of_other_formulas": [{"formula": "MgAu10", "space_group": "C2/m", "share_of_atoms": 0.778, "formation_energy_eV_per_atom": -0.155, "structure_is_by_analogy": true}, {"formula": "Mg2Au9", "space_group": "C2/m", "share_of_atoms": 0.222, "formation_energy_eV_per_atom": -0.304, "structure_is_by_analogy": true}], "energy_above_that_mixture_meV_per_atom": 3}, "notes_on_the_results": {"notes": ["The crystal's relaxation began in space group C2/m with 9 atoms in the primitive cell, and ended within 0.03 Å of the higher symmetry of space group I4/mmm.", "Another structure of this formula, one from Alexandria in space group C2/m, lies 2 meV per atom above the crystal, which counts as a tie, and has nearly the same volume.", "No lower state came from starting with parallel spins."]}, "run_times": {"relaxation_and_ground_state": ["The learned potential PET-MAD, first guess at the structure, which DFT may not use (9 atoms): 12 s on 4 vCPUs (AMD EPYC).", "r²SCAN single point, 4 runs (9 atoms): from 10 s (192 k-points, light settings) to 21 s (192 k-points, spin-polarised, light settings) on 4 vCPUs (AMD EPYC), summing to 63 s.", "r²SCAN relaxation, 2 runs (9 atoms, 6 steps): 10 s (288 k-points) and 18 s (600 k-points) on 16 vCPUs (AMD EPYC).", "r²SCAN single point with band energies (9 atoms, 288 k-points, bands at 379 k-points): 18 s on 16 vCPUs (AMD EPYC).", "r²SCAN single point with density of states (9 atoms, 147 k-points, 1,176-point k-mesh for the density of states): 10 s on 16 vCPUs (AMD EPYC).", "r²SCAN+SOC single point with density of states (9 atoms, 147 k-points, 1,176-point k-mesh for the density of states): 46 s on 16 vCPUs (AMD EPYC).", "Together these used 32 vCPU-minutes."]}}